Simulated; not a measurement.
{"formula": "Sr3Au9In2", "space_group": "Immm", "property": "plasma frequency and Fermi velocity", "method": {"name": "r²SCAN", "program": "The DFT code and BoltzTraP2 26.3.1", "known_error": "In our tests on 28 metals, its plasma frequencies missed the measured ones by 13% in the median and were mostly too high, most of all in the magnets Fe and FeSn, at 1.7 and 2.6 times the measured."}, "notes": ["BoltzTraP2 interpolated the bands from 2022 irreducible k-points. The sums over the Fermi surface are at 300 K, without spin–orbit coupling. The plasma frequency is Drude's, unscreened. All electrons are taken to have one mean free path λ, which isn't calculated. Correlations that make electrons heavier are left out."], "structure": {"cell": {"a": 4.619, "b": 9.958, "c": 13.965}, "sites": [["Sr", "2a", 0, 0, 0], ["Sr", "4i", 0, 0, 0.2884], ["Au", "2d", 0.5, 0, 0.5], ["Au", "8l", 0, 0.2905, 0.137], ["Au", "8l", 0, 0.3632, 0.3428], ["In", "4h", 0, 0.1862, 0.5]], "relaxed_in": "r²SCAN", "starting_structure": "a calculated one from the Alexandria database"}, "values": {"plasma_frequency_eV": 4.25, "rms_fermi_velocity_1e5_m_per_s": 6.97, "resistivity_times_mean_free_path_1e-16_ohm_m2": 20.6, "lowest_plasma_frequency_eV": 3.6, "highest_plasma_frequency_eV": 5.0, "resistivity_times_mean_free_path_along_best_axis_1e-16_ohm_m2": 15.3, "resistivity_times_mean_free_path_along_worst_axis_1e-16_ohm_m2": 27.4}, "ground_state": {"method": "r²SCAN", "program": "dft", "energy_above_hull_meV_per_atom": 16, "magnetic_order": "none"}, "notes_on_the_results": {"notes": ["The plasma frequency is 5.00 eV along a, 4.02 along b and 3.60 along c, with a root mean square of 4.25. On their own k-mesh, these sums have 0.33 states per eV and atom at the Fermi level.", "The resistivity times λ is 15.3 × 10⁻¹⁶ Ω m² along a, 22.6 along b and 27.4 along c, with a harmonic mean of 20.6."]}, "run_times": {"this_property": ["r²SCAN single point with band energies, 12 runs (14 atoms, 135 k-points): from 15 s (bands at 54 k-points) to 56 s (bands at 674 k-points) on 16 vCPUs (AMD EPYC), summing to 7.6 min.", "BoltzTraP2, band interpolation and Boltzmann transport, 5 runs (14 atoms): from 5 s (6 bands, 54 irreducible k-points) to 25 s (7 bands, 2,022 irreducible k-points) on 4 vCPUs (Intel Xeon), summing to 53 s.", "Together these used 2.1 vCPU-hours."]}}